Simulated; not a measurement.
{"formula": "La2PbSe", "space_group": "I4_1/amd", "property": "relaxed structure and formation energy", "method": {"name": "r²SCAN+rVV10", "program": "our DFT code", "known_error": "On compounds with a large volume per atom in our tests, it missed measured formation enthalpies by 0.06 eV per atom and volumes by 1.7% on average. Its competing phases and elements may have used any of our builds. Put on one zero, their energies agreed within 0.13 meV per atom in nine of ten, but about one magnetic run in fifty ended in another state."}, "notes": ["A learned potential took the relaxation's first steps, and DFT finished it. No distortion of lower symmetry was looked for, except any that an order of spins or orbitals brings, so the crystal may be unstable against one.", "The hull is built from a list of measured and predicted phases of these elements, in the same method. Most of those were relaxed by a learned potential and then loosely by DFT, which in a few left the potential's cell as it was.", "Without spin–orbit coupling, which lowers free atoms of Tl, Pb, Bi and Po, the cohesive energy is too high.", "The states at the Fermi level are averaged over about 0.1 eV.", "The formation energy is relative to double hcp La, fcc Pb and trigonal Se.", "Our list of phases has no other structure of this formula, so none was compared."], "values": {"formation_energy_eV_per_atom": -1.547, "energy_above_hull_meV_per_atom": 2, "cohesive_energy_eV_per_atom": 5.11, "band_gap_eV": 0.0, "states_at_fermi_level_per_eV_per_atom": 0.21, "unenhanced_sommerfeld_coefficient_mJ_per_K2_per_mol_of_atoms": 0.5, "density_g_per_cm3": 7.25, "volume_Å3_per_atom": 32.3, "magnetic_order": "none", "formation_energy_with_spin_orbit_eV_per_atom": -1.58, "band_gap_with_spin_orbit_eV": 0.0, "states_at_fermi_level_with_spin_orbit_per_eV_per_atom": 0.24, "dimensions_of_bonding": 3, "is_polar": false, "nearest_neighbours_Å": {"La–Se": 3.11, "La–Pb": 3.19}, "neighbours": {"La": "3 Se (1 at 3.11 and 2 at 3.19 Å) and 3 Pb (2 at 3.19 and 1 at 3.25 Å)", "Pb": "6 La (4 at 3.19 and 2 at 3.25 Å) [octahedron]", "Se": "6 La (2 at 3.11 and 4 at 3.19 Å) [SeLa₆ octahedron]"}, "lowest_mixture_of_other_formulas": [{"formula": "PbLa3Se2", "space_group": "Immm", "share_of_atoms": 0.692, "formation_energy_eV_per_atom": -1.798, "structure_is_from": "Alexandria"}, {"formula": "La5Pb3Se", "space_group": "P6_3/mcm", "share_of_atoms": 0.173, "formation_energy_eV_per_atom": -1.177, "structure_is_from": "the Materials Project"}, {"formula": "La3Pb4", "space_group": "Cmcm", "share_of_atoms": 0.135, "formation_energy_eV_per_atom": -0.752, "structure_is_by_analogy": true}], "energy_above_that_mixture_meV_per_atom": 2}, "structure": {"origin_choice": 2, "cell": {"a": 6.372, "c": 12.726}, "sites": [["La", "8e", 0, 0.25, 0.1303], ["Pb", "4a", 0, 0.75, 0.125], ["Se", "4b", 0, 0.25, 0.375]], "relaxed_in": "r²SCAN+rVV10", "before_relaxation": {"source": "a calculated one from the Alexandria database", "space_group": "I4_1/amd", "origin_choice": 2, "cell": {"a": 6.404, "c": 12.82}, "sites": [["La", "8e", 0, 0.25, 0.1315], ["Pb", "4a", 0, 0.75, 0.125], ["Se", "4b", 0, 0.25, 0.375]]}}, "notes_on_the_results": {"notes": ["The values with spin–orbit coupling rest on a further run, with no atom moved. All the others leave it out. In our tests on six compounds, our DFT code and VASP differed by 0.01 eV per atom on average in the coupling's effect on the formation energy. The coupling's change in the states at the Fermi level is only rough, above all near a band's edge, since its tetrahedra aren't corrected for the bands' curvature.", "Through its 3 Se, La shares edges with 2 La, and corners with 11 La (La–Se–La 90 to 180°). That count leaves out Pb.", "The relaxed crystal is itself among the listed phases, one from Alexandria.", "No lower state came from starting with parallel spins.", "It has no gap, as the valence and conduction bands overlap, by at least 0.33 eV.", "With spin–orbit coupling it has no gap, as the valence and conduction bands overlap by at least 0.33 eV. Without it there is none, as they overlap by at least 0.33 eV. The two overlaps come from different k-points, so a change in them needn't all be the coupling's."]}, "run_times": {"relaxation_and_ground_state": ["The learned potential PET-MAD, first guess at the structure, which DFT may not use (8 atoms): 11 s on 4 vCPUs (AMD EPYC).", "Our DFT code, r²SCAN+rVV10 single point, 5 runs (8 atoms): from 9 s (147 k-points, light settings) to 12 s (147 k-points, spin-polarised, light settings) on 4 vCPUs, summing to 53 s.", "Our DFT code, r²SCAN+rVV10 relaxation (8 atoms, 147 k-points, 4 steps): 9 s on 4 vCPUs (Intel Xeon 6975P-C).", "Our DFT code, r²SCAN+rVV10 single point with band energies, 3 runs (8 atoms, 200 k-points): from 11 s (bands at 27 k-points) to 34 s (bands at 281 k-points) on 4 vCPUs, summing to 63 s.", "Our DFT code, r²SCAN+rVV10 single point with band energies (8 atoms, 200 k-points, bands at 39 k-points): 9 s on 16 vCPUs (AMD EPYC).", "Our DFT code, r²SCAN+rVV10 single point with density of states (8 atoms, 75 k-points, 600-point k-mesh for the density of states): 9 s on 4 vCPUs (Intel Xeon 6975P-C).", "Our DFT code, r²SCAN+rVV10+SOC single point with density of states (8 atoms, 75 k-points, 600-point k-mesh for the density of states): 37 s on 4 vCPUs (Intel Xeon 6975P-C).", "Our DFT code, r²SCAN+rVV10+SOC single point with band energies (8 atoms, 75 k-points, bands at 12 k-points): 21 s on 4 vCPUs (AMD EPYC 9R45).", "Together these used 16 vCPU-minutes."]}}